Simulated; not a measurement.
{"what": "the Si 2p XPS line, atom by atom", "series": ["the Si 2p line in this stack, by the atom's bonds and depth, with typical atoms of the commonest and the most unlike bondings", "the core lines of amorphous HfO₂ on amorphous SiO₂ and of stacks of the same bonding, by the share of Zr among Hf and Zr"], "stack": "amorphous HfO₂ on amorphous SiO₂", "model": "The clean cell has 225 atoms and is 11.0 × 11.0 Å in the plane. It repeats 12 Å of amorphous HfO₂ and 12 Å of amorphous SiO₂, with no vacuum. The periodic stack has 12 Å of amorphous HfO₂ and 12 Å of amorphous SiO₂, with two abrupt interfaces and no hydrogen. Both glasses were melted and quenched together, with walls to keep their cations from mixing, on the learned potential NEP89, and then annealed on the learned potential PET-MAD, while a restraint kept the layers from polarising along the normal. This one was chosen from 12 that r²SCAN relaxed, by their energies, gaps, built-in fields and odd coordinations. r²SCAN aged it by keeping whichever of 441 local disturbances lowered it, and relaxed its atoms and its period at a fixed area. It is one model of many possible local structures.", "method": "XPS binding energies by ΔSCF in VASP 6.6.1, with plane waves to 420 eV and PAW potentials, in the screened hybrid HSE06, the meta-GGA r²SCAN and the GGA PBEsol, each self-consistent. A binding energy is the total energy with one core electron taken from one atom, less the ground state's, with the atoms held. The valence electrons relax about the hole. The hole is spherical and has no spin, and the other core electrons are frozen, so there are no multiplets, spin–orbit splittings, satellites or widths. The structures were relaxed beforehand in our DFT code's HSE06. The runs have the one k-point (¼, ¼, ¼). The electron leaves the cell, and the hole's periodic images are removed by this study's own solution of Komsa and Pasquarello's model, with the layers' calculated optical permittivities. That leaves a lone hole at its nearest interface, with the thick layer on each side going on for ever, and with any layer of under 8.5 Å between them as it is. No layer has free carriers. The PAW files are Hf_sv_GW, O and Si_GW. VASP's warning from BRMIX comes once, as a charged cell's run starts from neutral atoms' densities, and is harmless there. Where mixing didn't settle, a run went on by direct minimisation, and any error from FEXCP is that first try's.", "known_errors": "Against measurements, this study's HSE06 values (r²SCAN's at metals) were off on average by 0.32 eV (28.4%) in 55 shifts of atoms at interfaces or defects (with the right sign in 50 of the 51 of 0.3 eV or more), 0.33 eV (12.1%) in 16 shifts between layers (with the right sign in 16 of the 16 of 0.3 eV or more) and 0.42 eV (42% of a typical shift of 1 eV) in 38 lines counted from another element's or from a metal's Fermi level. Our marks are 25% with nine right signs in ten for each of the first two groups, and 0.5 eV for the third. By those, the first misses. Without GeO₂'s values, whose miss led us to change Ge's PAW file, the first group was 0.29 eV (26.6%) off, and the first misses. 49 more measured values have no calculated one. A measured peak's assignment to a bonding is itself often inferred, and some were measured on another shell, as Ga's and Ge's 3d. Of the shifts in the first two groups, Si's 36 were 0.20 eV (10.8%) off. As a test of the frozen core, HSE06's shifts between gas molecules were set against all-electron ΔSCF in PySCF: Si 2p was, on average over 5 shifts, 0.26 eV (12%) too large. In r²SCAN, a cell of twice the area moved six shifts in three clean stacks by up to 0.04 eV (4% of a shift of 1 eV), and a 4 × 4 mesh of k-points by up to 0.01. A shift between two layers includes this model's interface dipole. Its error can only be judged from the band offsets, which have the functional's own error too. In our DFT code's HSE06 its barrier for holes from amorphous HfO₂ into amorphous SiO₂, as a mean over its interfaces, is 0.37 eV (36%) under the median of 2 laboratories' measurements.", "conventions": "A shift is positive where the binding energy is higher, and counts from a layer's mean line in the clean stack: Si 2p from that of the amorphous SiO₂. A mean line is that of the layer's regular inner atoms, with their mean initial state and the mean screening of up to three of them. A shift's initial-state part is that of the core's Kohn–Sham level in the ground state, and its final-state part is the rest, which comes from how the hole is screened. Each binding energy is calculated as a difference from the same line in a gas, and put on an absolute scale by the measured Si 2p at 107.3 eV in SiH₄ (as given in Ozaki, arXiv:1607.05544, 2016). A shift uses no measured value. The valence edge of amorphous HfO₂ is its bulk's, at the layer's middle in the clean stack, in each functional's own bands, and a crystal's includes spin–orbit coupling. Its distance from this cell's last filled level is our DFT code's, with r²SCAN's for PBEsol. A measurement from the Fermi level is higher by that level's height over the edge. An IAO charge is an atom's charge in our DFT code's intrinsic atomic orbitals, in HSE06, without the hole. Atoms keep their numbers in the clean stack. A depth counts from the plane that divides two layers, which an interface's own atoms can lie on either side of. Interface 1 is amorphous HfO₂ under amorphous SiO₂. Interface 2 is amorphous HfO₂ over amorphous SiO₂.", "mean_lines": [{"line": "Si 2p", "layer": "amorphous SiO₂", "inner_atoms": 16, "of_which_a_hole_counts_in_the_mean": 3, "shift_eV": "the zero", "Si 2p binding energy from the valence edge of amorphous HfO₂, eV": {"HSE06": 100.16, "r²SCAN": 100.88, "PBEsol": 100.97}, "standard_deviation_of_their_initial_state_shifts_in_PBEsol_eV": 0.2, "slope_of_the_layer's_initial_state_shifts_along_z_in_PBEsol_eV_per_nm": -0.17, "part of the line that is screening by the other layers, in the continuum model, eV": -0.11}], "atoms_with_a_hole": [{"atom": "Si152", "place": "5.2 Å into the amorphous SiO₂ from interface 1", "bonds_angstrom": {"O68": 1.621, "O200": 1.627, "O110": 1.628, "O174": 1.634}, "iao_charge": 1.84, "Si 2p shift, eV": {"HSE06": 0.18, "r²SCAN": 0.18, "PBEsol": 0.17}, "parts_of_PBEsol's_shift_eV": {"initial_state": 0.19, "final_state": -0.02}}, {"atom": "Si123", "place": "5.8 Å into the amorphous SiO₂ from interface 2", "bonds_angstrom": {"O66": 1.571, "O111": 1.615, "O93": 1.618, "O201": 1.62}, "iao_charge": 1.84, "Si 2p shift, eV": {"HSE06": -0.19, "r²SCAN": -0.18, "PBEsol": -0.19}, "parts_of_PBEsol's_shift_eV": {"initial_state": -0.21, "final_state": 0.02}}, {"atom": "Si147", "place": "5.3 Å into the amorphous SiO₂ from interface 2", "bonds_angstrom": {"O158": 1.581, "O156": 1.626, "O87": 1.63, "O166": 1.636}, "iao_charge": 1.85, "Si 2p shift, eV": {"HSE06": 0.0, "r²SCAN": 0.0, "PBEsol": 0.0}, "parts_of_PBEsol's_shift_eV": {"initial_state": 0.0, "final_state": 0.0}}, {"atom": "Si145", "place": "0.2 Å into the amorphous HfO₂ from interface 2", "bonds_angstrom": {"O74": 1.628, "O205": 1.636, "O178": 1.644, "O54": 1.649}, "iao_charge": 1.75, "Si 2p shift, eV": {"HSE06": -0.24, "r²SCAN": -0.28, "PBEsol": -0.3}, "parts_of_PBEsol's_shift_eV": {"initial_state": 0.14, "final_state": -0.44}}], "agreement_of_the_functionals_on_those_shifts": {"margin": 0.1, "all methods": {"on_each_atom's_sign": {"agree": 3, "disagree": 0, "too_close_to_tell": 1}, "on_each_pair's_order": {"agree": 5, "disagree": 0, "too_close_to_tell": 1}}, "r²SCAN against HSE06": {"on_each_atom's_sign": {"agree": 3, "disagree": 0, "too_close_to_tell": 1}, "on_each_pair's_order": {"agree": 5, "disagree": 0, "too_close_to_tell": 1}, "mean_difference": -0.0075, "mean_absolute_difference_as_percent_of_the_mean_size": 8.2, "mean_absolute_difference_in_changes_between_atoms_as_percent_of_their_mean_size": 10.3}, "PBEsol against HSE06": {"on_each_atom's_sign": {"agree": 3, "disagree": 0, "too_close_to_tell": 1}, "on_each_pair's_order": {"agree": 5, "disagree": 0, "too_close_to_tell": 1}, "mean_difference": -0.0175, "mean_absolute_difference_as_percent_of_the_mean_size": 11.5, "mean_absolute_difference_in_changes_between_atoms_as_percent_of_their_mean_size": 13.1}}, "PBEsol's initial-state shifts of all the Si atoms, with no hole": [{"layer": "amorphous SiO₂", "bonded_to": "four O", "atoms": 35, "mean_eV": -0.02, "range_eV": [-0.61, 0.54]}], "median minutes for one hole on 32 CPUs, with each functional starting from the last one's orbitals": {"PBEsol": 3.4, "r²SCAN": 3.8, "HSE06": 25.6}, "run_times": ["single points of the ground state in VASP, in PBEsol, then r²SCAN, then HSE06 (225 atoms): 2,423 s on 32 vCPUs (AMD EPYC).", "single points with a core hole in VASP, in PBEsol, then r²SCAN, then HSE06, 4 runs (225 atoms): 1,826 to 2,344 s each on 32 vCPUs (AMD EPYC)."]}